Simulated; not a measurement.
{"formula": "RbK2AmV2O8", "space_group": "P-3m1", "property": "refractive index and optical absorption", "method": {"name": "r²SCAN by independent particles, moved to HSE06's gap, without excitons, local fields, phonons or spin–orbit coupling", "program": "dft", "known_error": "We have no test on magnets, and in our tests on 54 other crystals with direct gaps over 1.2 eV, it missed the refractive index measured below the gap by 3% on average."}, "notes": ["Spin–orbit coupling, which is left out, splits a partly filled f shell, and may change the gap and this spectrum markedly.", "The onsets share the error of HSE06's gap. We have no test on such magnets, and in our tests on four magnetic dioxides of actinides HSE06 missed the measured gap by 0.3 eV on average.", "The remaining notes are on the crystal's structure and ground state.", "Nearly all the compounds of Am from which the hull is built are copies of like elements' compounds, so a missing competing phase is likelier than usual.", "A partly filled 5f shell has several states in r²SCAN, and a calculation can end in one that is up to 0.1 eV per atom above the lowest, with another gap and another ranking of the magnetic orders. In our tests against measurement, r²SCAN bound trivalent americium too weakly, by about 0.8 eV for each Am atom, and tetravalent by 0.4. So it can make americium divalent where it really isn't.", "The ground state's moments on americium are the spins alone, without the orbital moments that spin–orbit coupling brings. In trivalent americium, the usual kind, the orbital moment cancels the spin, so americium may really have no moment.", "r²SCAN puts the filled 5f levels of americium too high and the empty ones too low, so the real gap may be much wider than r²SCAN's, as it was by 1.5 to 2 eV in our tests of three dioxides.", "The ground state's two gaps alone don't show whether spin–orbit coupling has inverted the bands.", "With spin–orbit coupling a gap in r²SCAN is usually too narrow, unless the bands are inverted, so it needn't be nearer the real one than the gap without.", "r²SCAN can choose the wrong magnetic order, or give one to a crystal that really has none."], "caution": "Some of these results are doubtful; see the notes after them.", "values": {"refractive_index_at_long_wavelengths": 1.83, "electronic_permittivity": 3.35, "refractive_index_at_589_nm": 1.88, "refractive_index_at_589_nm_by_polarisation": {"across c": 1.88, "along c": 1.87}, "birefringence_at_long_wavelengths": 0.012, "birefringence_at_589_nm": 0.006, "abbe_number": 20, "onset_of_direct_absorption_at_1_per_μm_eV": 3.17, "onset_above_band_gap_eV": 0.05, "onset_of_direct_absorption_at_10_per_μm_eV": 3.21, "direct_absorption_at_589_nm_per_μm": 0, "efficiency_of_an_ideal_solar_cell_0.5_μm_thick_by_direct_absorption_percent": 1.7}, "structure": {"cell": {"a": 6.045, "c": 7.653}, "sites": [["Rb", "1a", 0, 0, 0], ["K", "2d", "1/3", "2/3", 0.312], ["Am", "1b", 0, 0, 0.5], ["V", "2d", "1/3", "2/3", 0.7595], ["O", "2d", "1/3", "2/3", 0.975], ["O", "6i", 0.1783, 0.8217, 0.6787]], "relaxed_in": "r²SCAN", "starting_structure": "a guess, made by putting other elements into another crystal's structure, with its cell estimated from like compounds, by learned potentials and a fit to DFT's volumes"}, "ground_state": {"method": "r²SCAN", "program": "dft", "energy_above_hull_meV_per_atom": 11, "magnetic_order": "ferromagnetic", "kind_of_order_is_decided_in_this_method": false}, "notes_on_the_results": {"notes": ["Every transition is moved up by 2.48 eV, which makes the least direct gap 3.17 eV, as in HSE06. The band gap in HSE06 is 3.13 eV, and without phonons nothing is absorbed between the two.", "The transition across r²SCAN's least direct gap, at M, is forbidden or nearly so: its Kane energy 2|p|²/m is under 0.01 eV. No transition at that point up to 3.0 eV higher has a mean Kane energy of 1 eV. But absorption is strong just above that gap, so the transition across the least direct gap doesn't describe the edge.", "Some polarisation reaches 1 per μm at 3.17 eV, but from 3.83 to 4.37 eV none does, and only at 4.38 eV do they all. By axis, it is first reached at 3.17 eV across c and 4.37 eV along c. In between, the strongest absorption falls back to 0.00 per μm, at 3.54 eV.", "Up to 10 eV, the mean ε₂, smoothed by 0.1 eV, has 6 peaks, of which the lowest in energy and the most prominent are 0.96 at 3.3 eV, 1.3 at 4.6 eV, 3.6 at 7.1 eV and 3.7 at 8.2 eV.", "Sunlight (AM1.5G) offers 1.2 mA/cm² above the band gap of 3.13 eV, of which a film 500 nm thick on a mirror, with no reflection at its front, absorbs 0.7. With only the radiative loss of a perfect absorber with that gap, a film's efficiency would be 1.7%. That is as uncertain as the absorption near the edge.", "The shift exceeds the gap that it corrects, so the strength of the absorption near the edge is uncertain. Where that absorption is strong, the index is uncertain too, even at long wavelengths. In a magnet one shift for all transitions is crude, and those within an ion's own shell, which colour many such crystals, are missing. With Am, spin–orbit coupling could lower the edge by anything from almost nothing to about 1.2 eV, and no value from this spectrum is corrected for that. If p, d or f levels of Am form a band edge, spin–orbit coupling mixes them, which can brighten a weak or forbidden transition, though not one that parity forbids, and can shrink the spread between polarisations. r²SCAN misplaces the f levels of Am, so the transitions from or to them are unreliable.", "A weaker band lies below the main absorption, and the onset at 1 per μm may be either's.", "The remaining notes are on the crystal's structure and ground state.", "The magnetic order is undecided, since the lowest states are too close to rank with confidence."]}, "run_times": {"this_property": ["HSE06 single point with band energies, 2 runs (14 atoms, 36 k-points, bands at 3 k-points, spin-polarised): 66 s to 1.8 min each on 16 vCPUs.", "PBEsol+U single point, 2 runs (14 atoms, 18 k-points, spin-polarised): 13 s each on 4 vCPUs (Intel Xeon).", "PBEsol+U search for the lowest filling of the orbitals (14 atoms, 18 k-points, spin-polarised, light settings): 28 s on 4 vCPUs (Intel Xeon).", "r²SCAN single point with independent-particle optics, 2 runs (14 atoms, 144 k-points, spin-polarised): 1.9 min (1 k-point for the optics, 42 empty bands) and 32 min (71 empty bands, k·p interpolation between the k-points) on 4 vCPUs (Intel Xeon).", "Together these used 3.1 vCPU-hours."]}}